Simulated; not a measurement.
{"formula": "YCoB4", "space_group": "Pbam", "property": "relaxed structure and formation energy", "method": {"name": "r²SCAN", "program": "dft", "known_error": "On magnetic metals in our tests, it missed measured formation enthalpies by 0.08 eV per atom and volumes by 2% on average. Its competing phases and elements may have used any of our builds. Put on one zero, their energies agreed within 0.13 meV per atom in nine of ten, but about one magnetic run in fifty ended in another state."}, "notes": ["A learned potential took the relaxation's first steps, and DFT finished it. No distortion of lower symmetry was looked for, except any that an order of spins or orbitals brings, so the crystal may be unstable against one.", "The hull is built from a list of measured and predicted phases of these elements, in the same method. Most of those were relaxed by a learned potential and then loosely by DFT, which in a few left the potential's cell as it was.", "In our tests the cohesive energies of 22 transition metals missed by 0.4 eV per atom on average, and a compound carries its elements' errors in proportion.", "The states at the Fermi level are averaged over about 0.1 eV.", "A label such as B1 counts that element's sites, in the structure's order.", "The formation energy is relative to hcp Y (ferromagnetic in r²SCAN, unlike the real metal; the moments lower that metal by about 40 meV per Y atom), ferromagnetic fcc Co (lower in r²SCAN than its usual form) and α-rhombohedral B.", "The relaxed crystal is itself among the listed phases, one from the Materials Project.", "r²SCAN puts the magnetic metals Cr, Fe and Co too low in energy beside many of their compounds, so one that has been made can seem unstable, most of all where that element is among its competing phases. In our tests, the formation energies of CoSb, Co₂P, Zr₂Co, HfCo₂, FeGe, FeSi and Cr₃Si lay about 0.1 to 0.2 eV per atom above measured ones, but those of Pt's alloys with Cr or Fe (CrPt₃, FePt, FePt₃ and Fe₃Pt) lay about as far below.", "r²SCAN can give a metal moments that are too large, or that the real one lacks, and can choose the wrong order."], "values": {"formation_energy_eV_per_atom": -0.597, "energy_above_hull_meV_per_atom": 0, "cohesive_energy_eV_per_atom": 6.2, "band_gap_eV": 0.0, "states_at_fermi_level_per_eV_per_atom": 0.06, "unenhanced_sommerfeld_coefficient_mJ_per_K2_per_mol_of_atoms": 0.15, "density_g_per_cm3": 5.56, "volume_Å3_per_atom": 9.5, "magnetic_order": "antiferromagnetic", "kind_of_order_is_decided_in_this_method": true, "net_moment_μB_per_formula_unit": 0.0, "dimensions_of_bonding": 3, "is_polar": false, "nearest_neighbours_Å": {"B–B": 1.69, "Co–B": 2.2, "Y–B": 2.58}, "neighbours": {"Y": "14 B at 2.58 to 2.71 Å, 4 Co (1 at 2.98, 1 at 2.99 and 2 at 3.07 Å) and 2 Y at 3.39 Å", "Co": "10 B at 2.20 to 2.29 Å, 1 Co at 2.55 Å and 4 Y (1 at 2.98, 1 at 2.99 and 2 at 3.07 Å)", "B1": "3 B (1 at 1.72, 1 at 1.80 and 1 at 1.84 Å), 2 Co at 2.25 Å and 4 Y (2 at 2.64 and 2 at 2.71 Å)", "B2": "3 B (1 at 1.69 and 2 at 1.72 Å), 4 Co (2 at 2.28 and 2 at 2.29 Å) and 2 Y at 2.58 Å", "B3": "3 B (1 at 1.72, 1 at 1.79 and 1 at 1.80 Å), 2 Co at 2.26 Å and 4 Y (2 at 2.67 and 2 at 2.69 Å)", "B4": "3 B (1 at 1.79, 1 at 1.80 and 1 at 1.84 Å), 2 Co at 2.20 Å and 4 Y (2 at 2.67 and 2 at 2.70 Å)"}, "lowest_mixture_of_other_formulas": [{"formula": "Y4CoB14", "space_group": "P4/mnc", "share_of_atoms": 0.731, "formation_energy_eV_per_atom": -0.667, "structure_is_by_analogy": true}, {"formula": "CoB", "space_group": "Pnma", "share_of_atoms": 0.154, "formation_energy_eV_per_atom": -0.287, "structure_is_from": "the Materials Project"}, {"formula": "YCo4B4", "space_group": "P4_2/n", "share_of_atoms": 0.115, "formation_energy_eV_per_atom": -0.441, "structure_is_by_analogy": true}], "energy_above_that_mixture_meV_per_atom": -14}, "structure": {"cell": {"a": 5.889, "b": 11.409, "c": 3.395}, "sites": [["Y", "4g", 0.1263, 0.1507, 0], ["Co", "4g", 0.1326, 0.4118, 0], ["B", "4h", 0.0233, 0.6902, 0.5], ["B", "4h", 0.1123, 0.5463, 0.5], ["B", "4h", 0.1392, 0.9674, 0.5], ["B", "4h", 0.2182, 0.8162, 0.5]], "relaxed_in": "r²SCAN", "before_relaxation": {"source": "a calculated one from the Materials Project", "space_group": "Pbam", "cell": {"a": 5.892, "b": 11.411, "c": 3.4}, "sites": [["Y", "4g", 0.1268, 0.1503, 0], ["Co", "4g", 0.1333, 0.4115, 0], ["B", "4h", 0.022, 0.6899, 0.5], ["B", "4h", 0.1119, 0.5462, 0.5], ["B", "4h", 0.1395, 0.9672, 0.5], ["B", "4h", 0.2174, 0.8161, 0.5]]}}, "notes_on_the_results": {"notes": ["Another structure of this formula, one built by analogy with a form of YNiB₄, in space group I4/mmm, lies 4 meV per atom above the crystal, which counts as a tie, and its volume is about 4% larger.", "It has no gap, as the valence and conduction bands overlap, by at least 0.32 eV."]}, "run_times": {"relaxation_and_ground_state": ["The learned potential PET-OMat, first guess at the structure, which DFT may not use (24 atoms): 10 s on 4 vCPUs (AMD EPYC).", "r²SCAN single point, 2 runs (24 atoms, spin-polarised): 13 s (48 k-points) and 36 s (192 k-points, light settings) on 4 vCPUs.", "r²SCAN single point, 7 runs: from 8 s (24 atoms, 216 k-points, light settings) to 36 s (48 atoms, 96 k-points, spin-polarised, light settings) on 16 vCPUs (AMD EPYC), summing to 2.0 min.", "r²SCAN single point, 6 runs (spin-polarised): from 3 s (24 atoms, 216 k-points, light settings) to 4 s (48 atoms, 96 k-points, light settings) on one H100 GPU, summing to 22 s.", "r²SCAN relaxation, 2 runs (24 atoms, 180 k-points): 12 s (6 steps) and 65 s (spin-polarised, 5 steps) on 16 vCPUs (Intel Xeon).", "r²SCAN relaxation, 2 runs (48 atoms, spin-polarised): 5 s (100 k-points, 5 steps) and 6 s (96 k-points, 6 steps) on one H100 GPU.", "r²SCAN single point, 2 runs (48 atoms, spin-polarised, light settings): 7 s (108 k-points) and 10 s (96 k-points) on one H100 GPU.", "r²SCAN single point, 2 runs (spin-polarised, light settings): 55 s (48 atoms, 108 k-points) and 68 s (24 atoms, 216 k-points) on 16 vCPUs (AMD EPYC).", "r²SCAN relaxation (48 atoms, 96 k-points, spin-polarised, 6 steps): 2.2 min on one H100 GPU.", "r²SCAN single point with band energies, 2 runs (48 atoms, 180 k-points, spin-polarised): 40 s (bands at 7 k-points) and 1.8 min (bands at 110 k-points) on 16 vCPUs (AMD EPYC).", "r²SCAN single point with band energies (48 atoms, 180 k-points, bands at 14 k-points, spin-polarised): 4 s on one H100 GPU.", "Together these used 2.1 vCPU-hours and 3.1 min of an H100."]}}